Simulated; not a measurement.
{"formula": "MnPt4Cu4", "space_group": "I4/mmm", "property": "plasma frequency and Fermi velocity", "method": {"name": "r²SCAN", "program": "The DFT code and BoltzTraP2 26.3.1", "known_error": "In our tests on 28 metals, its plasma frequencies missed the measured ones by 13% in the median and were mostly too high, most of all in the magnets Fe and FeSn, at 1.7 and 2.6 times the measured."}, "notes": ["BoltzTraP2 interpolated the bands from 159 irreducible k-points. The sums over the Fermi surface are at 300 K, without spin–orbit coupling. The plasma frequency is Drude's, unscreened. All electrons are taken to have one mean free path λ, which isn't calculated. Correlations that make electrons heavier are left out.", "These are the figures of the magnetic order that is given, and can change much with that order.", "The remaining notes are on the crystal's structure and ground state.", "r²SCAN can give a metal moments that are too large, or that the real one lacks, and can choose the wrong order."], "values": {"plasma_frequency_eV": 5.87, "rms_fermi_velocity_1e5_m_per_s": 5.92, "resistivity_times_mean_free_path_1e-16_ohm_m2": 9.58, "lowest_plasma_frequency_eV": 5.62, "highest_plasma_frequency_eV": 6.36, "resistivity_times_mean_free_path_along_best_axis_1e-16_ohm_m2": 8.08, "resistivity_times_mean_free_path_along_worst_axis_1e-16_ohm_m2": 10.6, "spin_polarisation_of_current_percent": 4}, "structure": {"cell": {"a": 8.006, "c": 3.803}, "sites": [["Mn", "2a", 0, 0, 0], ["Pt", "8i", 0.3223, 0, 0], ["Cu", "8h", 0.3337, 0.3337, 0]], "relaxed_in": "r²SCAN", "starting_structure": "a calculated one from the Alexandria database"}, "ground_state": {"method": "r²SCAN", "program": "dft", "energy_above_hull_meV_per_atom": 62, "magnetic_order": "ferromagnetic"}, "notes_on_the_results": {"notes": ["The plasma frequency is 5.62 eV in the ab plane and 6.36 along c, with a root mean square of 5.87.", "The resistivity times λ is 10.6 × 10⁻¹⁶ Ω m² in the ab plane and 8.08 along c, with a harmonic mean of 9.58.", "The mean plasma frequency is 4.23 eV for the majority spin and 4.08 eV for the minority spin, which add in squares. In these sums the two spins have 0.24 and 0.27 states per eV and atom, with root-mean-square velocities of 6.27 and 5.60 × 10⁵ m/s. With one relaxation time, the current's spin polarisation is 4%, in favour of the majority spin."]}, "run_times": {"this_property": ["r²SCAN single point with band energies, 3 runs (9 atoms, 648 k-points, spin-polarised): from 17 s (bands at 78 k-points) to 28 s (bands at 320 k-points) on 16 vCPUs (AMD EPYC), summing to 67 s.", "BoltzTraP2, band interpolation and Boltzmann transport, 2 runs (9 atoms, 11 bands): 17 s (78 irreducible k-points) and 20 s (159 irreducible k-points) on 4 vCPUs.", "Together these used 20 vCPU-minutes."]}}